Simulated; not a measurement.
{"formula": "Ca2MgIr3", "space_group": "P6_3/mmc", "property": "optical response and colour of a metal", "method": {"name": "r²SCAN", "program": "dft", "known_error": "In our tests on 21 metals, its reflectance near 633 nm missed the measured one by 4 percentage points in the median, but by 19 to 28 in copper, TiN and AuAl₂, and in an earlier test by 38 in VN."}, "notes": ["The spectrum is that of independent particles, without local fields or spin–orbit coupling. The free electrons' damping isn't calculated, but taken as 0.1 eV. The transitions between bands are smeared by 0.1 eV, and their lifetimes, which would smooth peaks and dips, are left out.", "These are the figures of the magnetic order that is given, and can change much with that order. The plasma energy and colour can be far off if the moments are false.", "The lowest plasmon is taken as the first energy at which ε₁ rises through zero with an ε₂ under 2, or under 5 if that zero is sharp. The strongest peak of energy loss can lie far higher. Over 8 eV ε₁ often grazes zero, so the plasmon can be many eV wide, and another zero could have counted. Its energy hasn't been tested against measurement."], "caution": "The crystal's structure or ground state is in some doubt; see the notes after the results.", "structure": {"cell": {"a": 5.468, "c": 8.57}, "sites": [["Ca", "4f", "1/3", "2/3", 0.0717], ["Mg", "2a", 0, 0, 0], ["Ir", "6h", 0.8277, 0.6554, 0.25]], "relaxed_in": "r²SCAN", "starting_structure": "a calculated one from the Open Quantum Materials Database"}, "values": {"unscreened_plasma_energy_of_free_electrons_eV": 3.22, "least_unscreened_plasma_energy_over_polarisations_eV": 1.54, "polarisation_of_plasmon_and_onset": "across c", "lowest_plasmon_eV": 11.83, "interband_onset_eV": null, "reflectance_percent": {"450 nm": 56, "550 nm": 58, "633 nm": 62, "650 nm": 62}, "permittivity_at_633_nm": {"ε1": -4.6, "ε2": 14}, "interband_ε2": {"0.5 eV": 45, "0.75 eV": 40, "1 eV": 42, "1.25 eV": 48, "1.5 eV": 25, "2 eV": 13, "3 eV": 13, "5 eV": 5.9}, "plasmonic_quality_−ε1/ε2_at_633_nm": 0.34, "colour_CIELAB": {"L*": 81, "a*": 3, "b*": 3, "C*": 4}, "sunlight_absorbed_by_an_opaque_piece_percent": 41, "daylight_through_a_10_nm_film_percent": 26, "width_of_hyperbolic_range_eV": 0.0, "absorption_of_a_small_sphere_in_water_um2_per_um3": {"400 to 700 nm": 15, "700 to 1350 nm": 2.9}, "mean_interband_ε2_from_800_to_2500_nm": 41}, "ground_state": {"method": "r²SCAN", "program": "dft", "energy_above_hull_meV_per_atom": 29, "magnetic_order": "ferromagnetic", "kind_of_order_is_decided_in_this_method": false}, "notes_on_the_results": {"notes": ["A reflectance is a flat surface's at normal incidence, and the colour is that of its mirror reflection in daylight. They and ε are means over polarisations. The film is free-standing, and the sunlight is AM1.5G. The sphere is far smaller than the wavelength, and a value for a range is a mean over photon energy.", "The crystal is so anisotropic that the film is calculated from the whole tensor of ε, and not from its mean. The film's value is the daylight that passes through flat grains which are much wider than the wavelength, averaged over all their orientations, for unpolarised light that falls face on. A single crystal 10 nm thick would pass 23 to 30%, depending on its orientation. A film whose grains are far smaller than its thickness would pass 27%, by Bruggeman's effective medium. We haven't tested either model of the grains against a measured film, and grains of a size between them can give a value outside both.", "The free electrons' plasma energy is 3.22 eV (3.8 across c and 1.5 along c). The plasmon is given for light polarised across c, where the crystal conducts best. That polarisation's ε₁ first rises through zero at 0.65 eV, but with an ε₂ of 56 that is too damped to count as a plasmon. The lowest zero that is sharp, or has little loss, is the plasmon at 11.83 eV.", "Up to 8 eV, the mean ε₂ of the transitions between bands has local peaks of 57 at 1.2 eV and 18 at 2.8 eV. For light polarised across c, the ε₂ of the transitions between bands is already over 1 at 0.3 eV, the lowest energy that is looked at, so no onset is given. A clear window, in which it stays under 1 just above the plasmon, is looked for only where the plasmon lies under 5 eV.", "At 633 nm, by axis, ε is −16 + 16i across c and 17 + 8.1i along c. Depending on the polarisation, it reflects 73% across c and 40% along c, a contrast of 32 points by the unrounded values.", "The absorption of a small sphere of it in water has no strong, clear peak between 0.5 and 5 eV, but rises to 77 μm² per μm³ by 5 eV. The sphere's plasmon needs ε₁ near −3.5 and a small ε₂.", "From 1.15 eV to 3.54 eV, ε₁ is negative for one polarisation and positive for another, and that is the widest of several such stretches. But to count as hyperbolic it has to be larger in size than ε₂ in both, and no such range is 0.05 eV wide. Within that stretch it comes nearest at 2.08 eV, where ε is −13 + 14i across c and 18 + 9.0i along c.", "The remaining notes are on the crystal's structure and ground state.", "The magnetic order is undecided, since the lowest states are too close to rank with confidence. DFT often gives a metal weak moments that the real one lacks, so this one's may not be real.", "The moments vanish in a run with spin–orbit coupling, so the magnetic order that is given may exist only without it."]}, "run_times": {"this_property": ["r²SCAN single point with independent-particle optics (12 atoms, 486 k-points, 198 bands, k·p interpolation between the k-points, spin-polarised): 88 s on 16 vCPUs (AMD EPYC)."]}}